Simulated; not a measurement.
{"material": "P2₁/m Ir₄Si₅(001) on I4₁md NbP(001)", "family": "joints between two conductors", "design": {"substrate": "NbP", "film": "Ir4Si5", "fit": 1}, "method": "One abrupt interface between two stoichiometric slabs in vacuum, at 0 K, with the film strained to the substrate. Indices are on the axes of each space group's standard setting. Each crystal was relaxed beforehand in r²SCAN+rVV10 in VASP. The learned potential PET-MAD ranked its faces and endings, and with D3 chose the arrangement, and but for magnetic metals and some other magnets set the film's thinning and inner displacements and each slab's far face, which DFT holds as they are. On earlier builds of our DFT code (PAW, 480 eV, dipole correction), r²SCAN+rVV10 first relaxed up to 6 Å on each side of the interface, and the same atoms of each slab alone, for up to three pairs of endings. The reported pair is the one that then had the highest work of separation less the cost of its two cuts, which is the potential's less what the bare slabs gain in DFT. The (001) of NbP is cut with its metal outermost. Wherever its bare slab's outer plane isn't yet wholly of P, the method starts that slab again with its outer bilayer slid and turned over, so that each Nb lies over an atom of P in the next bilayer, and each P over one of Nb. The film is then joined to the substrate again. PET-MAD, with D3, tries 48 placings of the two relaxed slabs as rigid bodies, and r²SCAN+rVV10 relaxes the best. That cell ends 0.79 J/m² above the first, so the first is reported. In the reported joined cell, NbP's outer plane is still wholly of Nb. The other bare slab is the search's own, and may not be its lowest.", "check_against_measurements": {"summary": "The works were compared with published values for 30 pairs. The 6 pairs of solid elements, whose values rest on estimated surface energies, were 0.27 J/m² off (root mean square), but the 24 of a metal on a carbide, nitride or boride, mostly measured as liquid drops and then raised by 28% (the median by which the solid metals' calculated surface energies exceed their liquids' measured surface tensions), were 1.3 J/m² too high on average, and their differences hardly beat predicting none (1.15 against 1.26 J/m²). The work functions of 41 faces, nearly all of elements, were 0.31 eV off, and 0.11 eV too low on average. Works between other compounds, and the distance, are unchecked. About a fifth of the library was added after this comparison: most of its magnets, ordered alloys and semimetals, every crystal of over 24 atoms, and those with Pr, Nd or a noble gas.", "properties": {"work of separation": {"bar": "missed, with an error in a change of 1.18 J/m², against a bar of 0.45 and 1.44 for predicting no change", "least_change_taken_as_resolved": "1.45 J/m²"}, "contact potential": {"bar": "missed, with an error in a change of 0.41 eV, against a bar of 0.30 and 0.82 for predicting no change", "least_change_taken_as_resolved": "0.45 eV"}}}, "warnings": ["Nothing tests how far the two crystals would react in time, or whether this interface could be grown. Other faces, endings or oxygen contents can give very different values."], "caution": "Some of these results are doubtful; see the notes after them.", "substrate": {"formula": "NbP", "space_group": "I4_1md", "lattice_lengths_A": [3.334, 3.334, 11.399], "face": "(001)", "cells_in_the_ending": 1, "outer_planes_before_relaxing": "Nb, P at 0.9 Å, Nb at 2.8 Å", "on_the_relaxed_bare_face": "each element's outermost atom lies at a depth of 0.0 Å for P and 0.9 Å for Nb", "bare_work_function_eV": 4.6}, "film": {"formula": "Ir4Si5", "space_group": "P2_1/m", "lattice_lengths_A": [5.893, 3.611, 12.346], "face": "(001)", "cells_in_the_ending": 1, "outer_planes_before_relaxing": "Si, Si at 1.0 Å, Ir₂ at 1.6 Å, Si at 2.7 Å", "on_the_relaxed_bare_face": "each element's outermost atom lies at a depth of 0.0 Å for Si and 1.7 Å for Ir", "note": "The lattice lengths are the unstrained crystal's, and the bare levels the strained film's.", "bare_work_function_eV": 4.71}, "fit": "6 cells of Ir₄Si₅(001) on 11 of NbP(001), with [010] along [3-10], in 122.3 Å² and 218 atoms; the film is strained by −0.5% and −3.7% in the plane and +1.3% along its normal", "values": {"work_of_separation_J_per_m2": 2.63, "shortest_distance_across_A": 2.32, "contact_potential_eV": 0.11}, "standard_errors": {}, "definitions": {"work_of_separation_J_per_m2": "The energy to part the interface into two relaxed slabs, with the film still strained.", "shortest_distance_across_A": "The shortest distance between an atom of the substrate and one of the film.", "contact_potential_eV": "The film's work function less the substrate's, on the bare faces that join."}, "search": ["the learned potential PET-MAD, with D3's dispersion, relaxed 30 placings of 3 pairs of endings, and has a work of separation of 4.23 J/m² for this one, against its own bare slabs", "NbP ends, before relaxing and in one cell of its face, in Nb, P at 0.9 Å, Nb at 2.8 Å", "Ir₄Si₅ ends, before relaxing and in one cell of its face, in Si, Si at 1.0 Å, Ir₂ at 1.6 Å, Si at 2.7 Å"], "other_endings": ["ranked 0.31 J/m² behind, before the first pair was started again, was the pair with Ir₄Si₅ ending in Ir, Si at 0.3 Å, Si at 1.1 Å, Si at 2.1 Å", "ranked 0.58 J/m² behind, before the first pair was started again, was the pair with Ir₄Si₅ ending in Si, Ir at 0.3 Å, Ir at 1.5 Å, Si at 1.9 Å", "only the first pair of endings was started again, so the others' values aren't given"], "bonding": "shortest distance across 2.32 Å (Si–P, the film's atom first); contacts within 1.17 times their covalent radii and 0.7 Å of both atoms' shortest: Si–P 3.3 per nm² at 2.32–2.52 Å, Si–Nb 24.5 per nm² at 2.50–3.15 Å, Ir–Nb 6.5 per nm² at 3.04–3.23 Å", "structure": {"cell_A": [[3.334, 10.003, 0.0], [-10.003, 6.669, 0.0], [0.0, 0.0, 38.4]], "symbols": "P Nb P Nb P Nb P Nb P Nb P Nb P Nb P Nb P Nb P Nb P Nb P Nb P Nb P Nb P Nb P Nb P Nb P Nb P Nb P Nb P Nb P Nb P Nb P Nb P Nb P Nb P Nb P Nb P Nb P Nb P Nb P Nb P Nb P Nb P Nb P Nb P Nb P Nb P Nb P Nb P Nb P Nb P Nb P Nb P Nb P Nb P Nb P Nb P Nb P Nb P Nb P Nb P Nb P Nb P Nb Si Ir Ir Si Si Si Ir Ir Si Si Ir Ir Si Si Ir Ir Si Si Si Ir Ir Si Si Si Ir Ir Si Si Ir Ir Si Si Ir Ir Si Si Si Ir Ir Si Si Si Ir Ir Si Si Ir Ir Si Si Ir Ir Si Si Si Ir Ir Si Si Si Ir Ir Si Si Ir Ir Si Si Ir Ir Si Si Si Ir Ir Si Si Si Ir Ir Si Si Ir Ir Si Si Ir Ir Si Si Si Ir Ir Si Si Si Ir Ir Si Si Ir Ir Si Si Ir Ir Si Si", "substrate_atoms": 110, "positions_from_the_learned_potential_A": [[-5.0, 8.33, 6.67], [-3.33, 9.99, 7.55], [-6.67, 8.33, 9.49], [-5.0, 10.0, 10.45], [-6.67, 6.67, 12.34], [-5.0, 8.34, 13.29], [-5.0, 6.67, 15.2], [-3.33, 8.35, 16.16], [-4.98, 8.27, 18.06], [-3.37, 10.04, 19.0], [-5.0, 11.66, 6.67], [-3.33, 13.33, 7.55], [-6.67, 11.66, 9.49], [-5.0, 13.33, 10.45], [-6.67, 10.0, 12.34], [-5.0, 11.67, 13.29], [-5.02, 9.99, 15.19], [-3.35, 11.67, 16.1], [-5.02, 11.68, 17.96], [-3.38, 13.29, 18.89], [-5.0, 15.0, 6.67], [-6.67, 6.66, 7.55], [-6.67, 15.0, 9.49], [-8.33, 6.66, 10.45], [-6.67, 13.34, 12.34], [-5.0, 15.0, 13.29], [-5.02, 13.33, 15.18], [-6.68, 5.0, 16.11], [-5.04, 15.0, 17.99], [-6.68, 6.59, 18.97], [-1.67, 4.99, 6.67], [0.0, 6.66, 7.55], [-3.33, 4.99, 9.49], [-1.67, 6.66, 10.45], [-3.33, 3.33, 12.34], [-1.67, 5.0, 13.29], [-1.67, 3.34, 15.19], [0.0, 4.99, 16.14], [-1.65, 5.0, 18.04], [0.03, 6.73, 18.88], [-1.67, 8.33, 6.67], [0.0, 9.99, 7.55], [-3.33, 8.33, 9.49], [-1.67, 10.0, 10.45], [-3.33, 6.67, 12.34], [-1.67, 8.34, 13.29], [-1.68, 6.67, 15.2], [-0.03, 8.35, 16.11], [-1.65, 8.41, 18.06], [0.05, 10.07, 18.94], [-1.67, 11.66, 6.67], [-3.33, 3.33, 7.55], [-3.33, 11.66, 9.49], [-1.67, 13.33, 10.45], [-3.33, 10.0, 12.34], [-1.67, 11.67, 13.29], [-1.69, 10.01, 15.18], [-0.0, 11.67, 16.1], [-1.69, 11.65, 17.96], [-3.38, 3.32, 18.92], [-5.0, 4.99, 6.67], [-3.33, 6.66, 7.55], [-6.67, 4.99, 9.49], [-5.0, 6.66, 10.45], [-3.33, 13.34, 12.34], [-5.0, 5.0, 13.29], [-5.0, 3.34, 15.18], [-3.33, 5.0, 16.13], [-5.01, 4.99, 17.97], [-3.25, 6.68, 18.93], [-8.34, 8.33, 6.67], [-6.67, 9.99, 7.55], [0.0, 1.66, 9.49], [-8.33, 10.0, 10.45], [-10.0, 6.67, 12.34], [-8.34, 8.34, 13.29], [-8.33, 6.68, 15.18], [-6.67, 8.33, 16.15], [-8.36, 8.34, 18.05], [-6.6, 9.97, 18.89], [-8.34, 11.66, 6.67], [-6.67, 13.33, 7.55], [0.0, 4.99, 9.49], [1.67, 6.66, 10.45], [0.0, 3.33, 12.34], [1.67, 5.0, 13.29], [-8.34, 10.0, 15.19], [-6.69, 11.67, 16.12], [1.66, 4.99, 18.06], [-6.69, 13.35, 18.96], [1.67, 8.33, 6.67], [-6.67, 16.66, 7.55], [0.0, 8.33, 9.49], [1.67, 10.0, 10.45], [0.0, 6.67, 12.34], [1.67, 8.34, 13.29], [1.65, 6.66, 15.19], [-6.67, 15.01, 16.09], [1.66, 8.37, 17.89], [3.27, 9.99, 18.92], [-1.67, 1.66, 6.67], [0.0, 3.33, 7.55], [0.0, 11.66, 9.49], [-1.67, 3.33, 10.45], [0.0, 10.0, 12.34], [-1.67, 1.67, 13.29], [1.66, 10.01, 15.17], [0.0, 1.67, 16.12], [-1.66, 1.69, 18.0], [-0.07, 3.32, 18.99], [-7.67, 9.99, 31.73], [-4.07, 7.12, 31.33], [-5.86, 9.4, 30.25], [-7.9, 8.22, 29.89], [-4.84, 7.27, 29.16], [-6.82, 9.71, 28.13], [-8.64, 8.44, 27.52], [-4.68, 9.1, 27.49], [-6.47, 7.81, 26.41], [-3.22, 8.66, 25.6], [-8.09, 8.3, 24.78], [-5.35, 9.31, 24.61], [-4.77, 7.2, 23.82], [-7.11, 9.89, 23.09], [-8.91, 8.53, 22.12], [-5.06, 10.02, 21.7], [-6.57, 8.3, 21.06], [-3.53, 8.43, 20.98], [-2.12, 8.32, 31.73], [1.49, 5.45, 31.33], [-0.3, 7.73, 30.25], [-2.34, 6.55, 29.89], [0.72, 5.61, 29.16], [-1.26, 8.04, 28.13], [-3.08, 6.78, 27.52], [0.88, 7.44, 27.49], [-0.92, 6.15, 26.41], [2.27, 7.03, 25.65], [-2.6, 6.57, 24.7], [0.15, 7.55, 24.68], [1.03, 5.56, 23.74], [-1.58, 7.9, 22.92], [-3.43, 6.39, 21.96], [0.55, 7.15, 21.92], [-1.33, 6.09, 20.94], [1.68, 8.31, 20.2], [-6.56, 13.32, 31.73], [-2.96, 10.45, 31.33], [-4.75, 12.73, 30.25], [-6.79, 11.56, 29.89], [-3.73, 10.61, 29.16], [-5.71, 13.04, 28.13], [-7.52, 11.78, 27.52], [-3.57, 12.44, 27.49], [-5.36, 11.15, 26.41], [-2.0, 11.98, 25.63], [-6.87, 11.75, 24.69], [-4.1, 12.67, 24.74], [-3.56, 10.6, 23.79], [-5.53, 13.08, 22.95], [-7.29, 12.02, 21.85], [-3.42, 12.48, 21.96], [-5.22, 11.93, 20.43], [-1.62, 11.87, 20.37], [-1.01, 11.66, 31.73], [2.6, 8.79, 31.33], [0.81, 11.06, 30.25], [-1.23, 9.89, 29.89], [1.83, 8.94, 29.16], [-0.15, 11.38, 28.13], [-1.97, 10.11, 27.52], [1.99, 10.77, 27.49], [0.2, 9.48, 26.41], [-9.87, 6.93, 25.63], [-1.43, 9.92, 24.65], [1.31, 10.83, 24.66], [1.93, 8.78, 23.64], [-0.16, 11.38, 22.88], [-2.14, 10.08, 21.89], [1.85, 10.57, 21.73], [-0.1, 9.3, 21.36], [-8.48, 6.66, 20.87], [-8.79, 6.66, 31.73], [-5.18, 3.79, 31.33], [-6.97, 6.06, 30.25], [-5.68, 14.89, 29.89], [-2.62, 13.94, 29.16], [-7.93, 6.37, 28.13], [-6.41, 15.11, 27.52], [-5.79, 5.77, 27.49], [-4.25, 14.48, 26.41], [-4.34, 5.3, 25.64], [-5.93, 14.83, 24.65], [-6.52, 5.87, 24.72], [-5.69, 3.91, 23.72], [-8.27, 6.43, 23.22], [-6.55, 14.88, 21.74], [-6.19, 6.09, 21.94], [-4.31, 14.4, 20.99], [-4.74, 5.17, 20.32], [-3.23, 4.99, 31.73], [0.38, 2.12, 31.33], [-1.42, 4.4, 30.25], [-3.46, 3.22, 29.89], [-0.39, 2.27, 29.16], [-2.37, 4.71, 28.13], [-4.19, 3.44, 27.52], [-0.24, 4.1, 27.49], [-2.03, 2.81, 26.41], [-8.65, 10.4, 25.66], [-3.57, 3.27, 24.69], [-0.78, 4.35, 24.74], [-0.3, 2.23, 23.96], [-2.28, 4.61, 22.99], [-4.09, 3.52, 21.94], [-0.14, 4.33, 21.93], [-1.85, 2.82, 21.08], [-8.25, 10.26, 20.71]], "relaxed_positions_A": [[-5.0, 8.33, 6.67], [-3.33, 9.99, 7.55], [-6.67, 8.33, 9.49], [-5.0, 10.0, 10.45], [-6.67, 6.67, 12.34], [-5.0, 8.34, 13.29], [-4.99, 6.67, 15.2], [-3.33, 8.35, 16.19], [-4.98, 8.28, 18.08], [-3.36, 10.06, 19.03], [-5.0, 11.66, 6.67], [-3.33, 13.33, 7.55], [-6.67, 11.66, 9.49], [-5.0, 13.33, 10.45], [-6.67, 10.0, 12.34], [-5.0, 11.67, 13.29], [-5.02, 9.99, 15.2], [-3.36, 11.67, 16.12], [-5.03, 11.69, 17.98], [-3.39, 13.28, 18.92], [-5.0, 15.0, 6.67], [-6.67, 6.66, 7.55], [-6.67, 15.0, 9.49], [-8.33, 6.66, 10.45], [-6.67, 13.34, 12.34], [-5.0, 15.0, 13.29], [-5.02, 13.33, 15.18], [-6.68, 4.99, 16.12], [-5.03, 15.0, 18.0], [-6.67, 6.58, 18.99], [-1.67, 4.99, 6.67], [0.0, 6.66, 7.55], [-3.33, 4.99, 9.49], [-1.67, 6.66, 10.45], [-3.33, 3.33, 12.34], [-1.67, 5.0, 13.29], [-1.66, 3.33, 15.19], [0.0, 4.99, 16.15], [-1.64, 4.96, 18.06], [0.03, 6.71, 18.92], [-1.67, 8.33, 6.67], [0.0, 9.99, 7.55], [-3.33, 8.33, 9.49], [-1.67, 10.0, 10.45], [-3.33, 6.67, 12.34], [-1.67, 8.34, 13.29], [-1.67, 6.67, 15.21], [-0.01, 8.35, 16.15], [-1.63, 8.4, 18.08], [0.01, 10.1, 19.01], [-1.67, 11.66, 6.67], [-3.33, 3.33, 7.55], [-3.33, 11.66, 9.49], [-1.67, 13.33, 10.45], [-3.33, 10.0, 12.34], [-1.67, 11.67, 13.29], [-1.68, 10.0, 15.19], [-0.0, 11.67, 16.13], [-1.7, 11.66, 17.97], [-3.4, 3.31, 18.94], [-5.0, 4.99, 6.67], [-3.33, 6.66, 7.55], [-6.67, 4.99, 9.49], [-5.0, 6.66, 10.45], [-3.33, 13.34, 12.34], [-5.0, 5.0, 13.29], [-5.0, 3.33, 15.18], [-3.33, 5.0, 16.15], [-5.0, 4.99, 17.98], [-3.22, 6.67, 18.95], [-8.34, 8.33, 6.67], [-6.67, 9.99, 7.55], [0.0, 1.66, 9.49], [-8.33, 10.0, 10.45], [-10.0, 6.67, 12.34], [-8.34, 8.34, 13.29], [-8.33, 6.67, 15.19], [-6.67, 8.33, 16.18], [-8.36, 8.33, 18.07], [-6.6, 9.99, 18.93], [-8.34, 11.66, 6.67], [-6.67, 13.33, 7.55], [0.0, 4.99, 9.49], [1.67, 6.66, 10.45], [0.0, 3.33, 12.34], [1.67, 5.0, 13.29], [-8.34, 9.99, 15.19], [-6.7, 11.67, 16.13], [1.64, 4.98, 18.07], [-6.67, 13.35, 19.01], [1.67, 8.33, 6.67], [-6.67, 16.66, 7.55], [0.0, 8.33, 9.49], [1.67, 10.0, 10.45], [0.0, 6.67, 12.34], [1.67, 8.34, 13.29], [1.64, 6.67, 15.19], [-6.68, 15.01, 16.11], [1.66, 8.39, 17.97], [3.29, 10.0, 18.98], [-1.67, 1.66, 6.67], [0.0, 3.33, 7.55], [0.0, 11.66, 9.49], [-1.67, 3.33, 10.45], [0.0, 10.0, 12.34], [-1.67, 1.67, 13.29], [1.66, 10.01, 15.18], [0.01, 1.66, 16.14], [-1.67, 1.69, 18.03], [-0.07, 3.3, 19.06], [-7.67, 10.0, 31.82], [-4.07, 7.13, 31.42], [-5.86, 9.41, 30.34], [-7.9, 8.23, 29.98], [-4.84, 7.28, 29.24], [-6.82, 9.72, 28.22], [-8.63, 8.45, 27.61], [-4.68, 9.11, 27.57], [-6.47, 7.82, 26.5], [-3.19, 8.68, 25.66], [-8.09, 8.32, 24.85], [-5.31, 9.3, 24.66], [-4.71, 7.19, 23.86], [-7.05, 9.86, 23.12], [-8.86, 8.52, 22.16], [-5.0, 9.98, 21.74], [-6.56, 8.3, 21.08], [-3.46, 8.44, 21.0], [-2.11, 8.33, 31.82], [1.49, 5.46, 31.42], [-0.3, 7.74, 30.34], [-2.34, 6.56, 29.98], [0.72, 5.62, 29.24], [-1.26, 8.05, 28.22], [-3.07, 6.78, 27.61], [0.88, 7.45, 27.57], [-0.91, 6.15, 26.5], [2.31, 7.02, 25.71], [-2.56, 6.59, 24.76], [0.19, 7.58, 24.76], [1.0, 5.56, 23.83], [-1.53, 7.91, 23.0], [-3.41, 6.4, 21.97], [0.57, 7.15, 21.98], [-1.29, 6.08, 21.0], [1.73, 8.3, 20.29], [-6.56, 13.33, 31.82], [-2.96, 10.46, 31.42], [-4.75, 12.74, 30.34], [-6.79, 11.56, 29.98], [-3.72, 10.62, 29.24], [-5.7, 13.05, 28.22], [-7.52, 11.79, 27.61], [-3.57, 12.45, 27.57], [-5.36, 11.16, 26.5], [-2.03, 11.99, 25.71], [-6.91, 11.69, 24.78], [-4.13, 12.63, 24.81], [-3.53, 10.58, 23.83], [-5.55, 13.1, 23.02], [-7.26, 11.99, 21.93], [-3.42, 12.48, 22.05], [-5.2, 11.9, 20.49], [-1.66, 11.92, 20.44], [-1.0, 11.67, 31.82], [2.6, 8.8, 31.42], [0.81, 11.07, 30.34], [-1.23, 9.9, 29.98], [1.83, 8.95, 29.24], [-0.15, 11.38, 28.22], [-1.96, 10.12, 27.61], [1.99, 10.78, 27.57], [0.2, 9.49, 26.5], [-9.86, 6.96, 25.71], [-1.42, 9.95, 24.73], [1.33, 10.85, 24.74], [1.99, 8.8, 23.77], [-0.17, 11.42, 22.98], [-2.07, 10.1, 21.91], [1.84, 10.61, 21.85], [-0.02, 9.31, 21.46], [-8.41, 6.67, 20.92], [-8.78, 6.66, 31.82], [-5.18, 3.79, 31.42], [-6.97, 6.07, 30.34], [-5.68, 14.9, 29.98], [-2.61, 13.95, 29.24], [-7.93, 6.38, 28.22], [-6.41, 15.12, 27.61], [-5.79, 5.78, 27.57], [-4.25, 14.49, 26.5], [-4.31, 5.31, 25.71], [-5.89, 14.88, 24.76], [-6.47, 5.92, 24.79], [-5.71, 3.91, 23.84], [-8.22, 6.44, 23.29], [-6.51, 14.95, 21.83], [-6.16, 6.08, 21.97], [-4.29, 14.4, 21.05], [-4.73, 5.18, 20.35], [-3.23, 5.0, 31.82], [0.38, 2.13, 31.42], [-1.41, 4.4, 30.34], [-3.45, 3.23, 29.98], [-0.39, 2.28, 29.24], [-2.37, 4.72, 28.22], [-4.19, 3.45, 27.61], [-0.23, 4.11, 27.57], [-2.02, 2.82, 26.5], [-8.69, 10.4, 25.74], [-3.59, 3.26, 24.78], [-0.81, 4.33, 24.81], [-0.28, 2.22, 23.99], [-2.31, 4.63, 23.08], [-4.12, 3.57, 22.01], [-0.18, 4.29, 22.01], [-1.92, 2.83, 21.16], [-8.26, 10.27, 20.78]], "largest_force_eV_per_A": 0.057}, "notes_on_the_results": {"warnings": ["The joined cell has rearranged, moving an atom of Si in Ir₄Si₅ by 1.5 Å, and another search could end elsewhere.", "Alone, the slab of NbP has rearranged, moving an atom of Nb by 2.0 Å. Its bare levels are that slab's, and the work is measured against it.", "The new slab is one more start, and not a search of the face's reconstructions, and the second joined cell is one more placing. A lower joined cell would have a higher work, and could have another line-up and dipole. The comparison with measurements had each search's own bare slabs and joined cell, so it doesn't test a work that is found this way.", "The pairs of endings were ranked before this one was started again, and another could come first if it were too. The standard errors don't allow for that."]}, "run_times": ["structure search with the learned potential PET-MAD and D3 (218 atoms): 448 s on 16 vCPUs (AMD EPYC).", "r²SCAN+rVV10 relaxation of a slab in our DFT code, 7 runs (108 to 218 atoms): 159 to 1,134 s each on 16 vCPUs (AMD EPYC).", "r²SCAN+rVV10 single point of a slab in our DFT code, 3 runs (218 atoms): 295 to 438 s each on 60 vCPUs (Intel Xeon).", "r²SCAN+rVV10 single point of a slab in our DFT code, 4 runs (108 to 110 atoms): 88 to 236 s each on 16 vCPUs (AMD EPYC, Intel Xeon).", "r²SCAN+rVV10 single point of a slab in our DFT code, 2 runs (218 atoms): 451 to 783 s each on 60 vCPUs (Intel Xeon).", "r²SCAN+rVV10 single point of a slab in our DFT code, 3 runs (108 to 110 atoms): 115 to 161 s each on 16 vCPUs (AMD EPYC).", "r²SCAN+rVV10 relaxation of a slab in our DFT code (110 atoms): 128 s on 16 vCPUs (AMD EPYC).", "search of a film's placings with the learned potential PET-MAD and D3 (218 atoms): 137 s on 16 vCPUs (Intel Xeon).", "r²SCAN+rVV10 relaxation of a slab in our DFT code (218 atoms): 772 s on 32 vCPUs (AMD EPYC)."]}